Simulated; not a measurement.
{"formula": "NaCa2YBr8", "space_group": "P2/m", "property": "band gap", "method": {"name": "HSE06, without phonons or spin–orbit coupling, but for the values that name the coupling", "program": "dft"}, "notes": ["Coordinates of k are in the reciprocal axes of the conventional cell."], "values": {"band_gap_eV": 5.22, "gap_type": "indirect, but nearly direct", "valence_top_at": "zone-boundary point k = (0.5, 0, 0)", "conduction_bottom_at": "Γ", "least_direct_gap_eV": 5.24, "least_direct_gap_at": "Γ", "band_gap_with_spin_orbit_eV": 5.13}, "structure": {"cell": {"a": 6.465, "b": 8.557, "c": 6.874, "beta": 90.21}, "sites": [["Na", "1a", 0, 0, 0], ["Ca", "2l", 0.5, 0.2421, 0.5], ["Y", "1b", 0, 0.5, 0], ["Br", "2m", 0.2566, 0, 0.3411], ["Br", "2n", 0.2509, 0.5, 0.3396], ["Br", "4o", 0.2427, 0.2637, 0.844]], "relaxed_in": "r²SCAN+rVV10", "starting_structure": "a calculated one from the Alexandria database"}, "ground_state": {"method": "r²SCAN+rVV10", "program": "dft", "energy_above_hull_meV_per_atom": 18, "band_gap_eV": 4.42, "magnetic_order": "none"}, "notes_on_the_results": {"notes": ["The gap with spin–orbit coupling is HSE06's, less the 0.09 eV that the coupling takes from the gap in r²SCAN on this structure.", "In r²SCAN the coupling makes the gap direct."], "on_the_method": {"known_error": "In our tests on ten ionic halides to which it gave 4 to 6 eV, HSE06 was 1.1 to 2.6 eV narrower than the measured band gap."}}, "run_times": {"this_property": ["HSE06 single point with band energies (12 atoms, 16 k-points, bands at 7 k-points): 9 s on 16 vCPUs (AMD EPYC).", "r²SCAN single point, 2 runs (12 atoms): 11 s (36 k-points) and 19 s (96 k-points) on 4 vCPUs (Intel Xeon).", "r²SCAN single point with band energies, 2 runs (12 atoms, 36 k-points): 5 s (bands at 45 k-points) and 10 s (bands at 74 k-points) on 16 vCPUs.", "r²SCAN+SOC single point with band energies (12 atoms, 36 k-points, with a search for the band edges over many further k-points): 18 s on 16 vCPUs (Intel Xeon).", "Together these used 13 vCPU-minutes.", "Of these, the runs added for a study of the band edges with spin–orbit coupling (methods run: r²SCAN, r²SCAN+SOC) used 11 vCPU-minutes.", "A calculation may also rest on runs that weren't added for it."]}}